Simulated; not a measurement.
{"formula": "C8H18N2S", "space_group": "P-1", "property": "refractive index and optical absorption", "method": {"name": "r²SCAN+rVV10 by independent particles, moved to HSE06's gap, without excitons, local fields, phonons or spin–orbit coupling", "program": "dft", "known_error": "In our tests on three crystals of molecules or rare-gas atoms the refractive index was 6 to 9% too high, partly because their relaxed cells are denser than the measured ones."}, "notes": ["Local fields, which are strong in a molecule or a molecular ion, would lower the index most along its bonds, and can halve the birefringence.", "The onsets rest on HSE06's gap, which is too narrow in such crystals, and leave out excitons, which lower a real edge and so take back much of that error, or reverse it. In our two tests, that gap lay 0.3 and 0.4 eV above the measured edge of absorption.", "Coordinates of k are in the reciprocal axes of the conventional cell.", "The remaining notes are on the crystal's structure and ground state.", "In a crystal of molecules, the gap in r²SCAN+rVV10 was typically 35 to 45% narrower than by G₀W₀ in our tests."], "values": {"refractive_index_at_long_wavelengths": 1.67, "electronic_permittivity": 2.77, "refractive_index_at_589_nm": 1.7, "refractive_index_at_589_nm_by_polarisation": {"at 30° from a": 1.58, "at 39° from c": 1.63, "at 40° from b": 1.88}, "birefringence_at_long_wavelengths": 0.246, "birefringence_at_589_nm": 0.301, "abbe_number": 23, "onset_of_direct_absorption_at_1_per_μm_eV": 3.95, "onset_above_band_gap_eV": 0.06, "onset_of_direct_absorption_at_10_per_μm_eV": 4.0, "direct_absorption_at_589_nm_per_μm": 0, "efficiency_of_an_ideal_solar_cell_0.5_μm_thick_by_direct_absorption_percent": 0.1}, "structure": {"cell": {"a": 5.848, "b": 9.136, "c": 9.729, "alpha": 71.92, "beta": 88.16, "gamma": 85.35}, "sites": [["C", "2i", 0.0014, 0.245, 0.1284], ["C", "2i", 0.0247, 0.5986, 0.7009], ["C", "2i", 0.1265, 0.285, 0.2463], ["C", "2i", 0.211, 0.146, 0.7664], ["C", "2i", 0.3544, 0.3522, 0.1884], ["C", "2i", 0.4537, 0.7802, 0.1219], ["C", "2i", 0.4661, 0.1755, 0.7493], ["C", "2i", 0.4974, 0.6931, 0.3899], ["H", "2i", 0.042, 0.6494, 0.9602], ["H", "2i", 0.0656, 0.4938, 0.7907], ["H", "2i", 0.0623, 0.4323, 0.3828], ["H", "2i", 0.108, 0.1654, 0.0856], ["H", "2i", 0.1574, 0.8076, 0.8287], ["H", "2i", 0.1102, 0.2515, 0.7681], ["H", "2i", 0.1844, 0.6482, 0.6555], ["H", "2i", 0.1539, 0.1122, 0.6755], ["H", "2i", 0.1792, 0.0552, 0.867], ["H", "2i", 0.2711, 0.7611, 0.1321], ["H", "2i", 0.3159, 0.6709, 0.4066], ["H", "2i", 0.3232, 0.4546, 0.0945], ["H", "2i", 0.4391, 0.3869, 0.2705], ["H", "2i", 0.4077, 0.412, 0.6177], ["H", "2i", 0.468, 0.2684, 0.1556], ["H", "2i", 0.4397, 0.2818, 0.5158], ["H", "2i", 0.4829, 0.8703, 0.0203], ["H", "2i", 0.4512, 0.3265, 0.8819], ["N", "2i", 0.1641, 0.1478, 0.3737], ["N", "2i", 0.4075, 0.9739, 0.2436], ["S", "2i", 0.2917, 0.9924, 0.3831]], "relaxed_in": "r²SCAN+rVV10", "starting_structure": "a measured one from the Crystallography Open Database"}, "ground_state": {"method": "r²SCAN+rVV10", "program": "dft", "energy_above_hull_meV_per_atom": 149, "magnetic_order": "none"}, "notes_on_the_results": {"notes": ["Every transition is moved up by 0.85 eV, which makes the least direct gap 3.90 eV, as in HSE06. That is also its band gap, to within 0.02 eV.", "The transition across r²SCAN+rVV10's least direct gap, at the zone-boundary point k = (0.5, 0.5, 0.5), is forbidden or nearly so: its Kane energy 2|p|²/m is under 0.01 eV. The first transition at that point whose mean Kane energy is 1 eV or more lies 0.77 eV higher.", "Some polarisation reaches 1 per μm at 3.93 eV, and each has done so by 4.44 eV. But they don't all reach it at once until 4.98 eV.", "Up to 11 eV, the mean ε₂, smoothed by 0.1 eV, has peaks of 2.5 at 4.1 eV and 2.4 at 4.6 eV.", "The remaining notes are on the crystal's structure and ground state.", "Its volume ends 6% smaller than in the measured structure from which it began. The calculation leaves out thermal and zero-point expansion."]}, "run_times": {"this_property": ["HSE06 single point with band energies (58 atoms, 12 k-points, bands at 5 k-points): 19 s on 16 vCPUs (AMD EPYC).", "r²SCAN+rVV10 single point with independent-particle optics (58 atoms, 36 k-points, 18-point k-mesh for the optics, 194 bands, k·p interpolation between the k-points): 25 s on 16 vCPUs (AMD EPYC).", "r²SCAN+rVV10 single point with independent-particle optics (58 atoms, 36 k-points, 1 k-point for the optics, 78 empty bands): 25 s on 16 vCPUs (Intel Xeon).", "Together these used 18 vCPU-minutes."]}}